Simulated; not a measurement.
{"formula": "Ba3CuRu2O9", "space_group": "P2_1/m", "property": "Bader charges", "method": {"name": "r²SCAN, with Bader's analysis of the density", "program": "our DFT code", "known_error": "In our tests on over 100 crystals, our DFT code's and VASP's mean charges of an element differed by 0.01 e in the median, and by about 0.3 e at most, in perchlorates, where our DFT code's match a calculation with all the electrons."}, "notes": ["Sites are numbered by element in the order of the structure's list, and are given only where an element's atoms differ by 0.05 e or more.", "A Bader charge is not an oxidation state: in a salt it's usually smaller, and in an alloy it also counts how the atoms share the space.", "Our own script averages the atoms' charges, and gives any maximum of the density on a bond between two like atoms of a non-metal or metalloid to those atoms.", "The remaining notes are on the crystal's structure and ground state.", "r²SCAN can choose the wrong magnetic order, or give one to a crystal that really has none."], "caution": "The crystal's structure or ground state is in some doubt; see the notes after the results.", "values": {"mean_charges_e": {"Ba": 1.62, "Cu": 1.26, "Ru": 2.0, "O": -1.13}, "charges_of_unlike_sites_e": {"O1": -1.12, "O2": -1.18, "O3": -1.12, "O4": -1.12, "O5": -1.11, "O6": -1.12}, "mean_basin_volumes_Å3": {"Ba": 21.9, "Cu": 8.9, "Ru": 9.8, "O": 12.4}}, "structure": {"cell": {"a": 5.652, "b": 14.194, "c": 5.85, "beta": 118.83}, "sites": [["Ba", "2e", 0.0319, 0.25, 0.0428], ["Ba", "4f", 0.3123, 0.5917, 0.6422], ["Cu", "2a", 0, 0, 0], ["Ru", "4f", 0.3643, 0.1534, 0.709], ["O", "2e", 0.0639, 0.25, 0.5674], ["O", "2e", 0.5095, 0.25, 0.0089], ["O", "2e", 0.5131, 0.25, 0.5584], ["O", "4f", 0.2001, 0.0782, 0.8648], ["O", "4f", 0.2123, 0.0837, 0.3982], ["O", "4f", 0.2919, 0.5921, 0.1296]], "relaxed_in": "r²SCAN", "starting_structure": "a calculated one from the Materials Project"}, "ground_state": {"method": "r²SCAN", "program": "our DFT code", "energy_above_hull_meV_per_atom": 0, "magnetic_order": "antiferromagnetic", "kind_of_order_is_decided_in_this_method": false}, "notes_on_the_results": {"notes": ["The remaining notes are on the crystal's structure and ground state.", "The crystal's relaxation began in space group Cmcm with 30 atoms in the primitive cell, and didn't keep that symmetry.", "The magnetic order is undecided, since the lowest states are too close to rank with confidence.", "Without a U, the gap in r²SCAN of a compound with moments on an open d shell can be several times too narrow.", "The ground state leaves out spin–orbit coupling, which is strong on Ru, and can change or remove the moments, and with them the order and any gap."]}, "run_times": {"this_property": ["Our DFT code, r²SCAN single point with Bader charges (60 atoms, 48 k-points, spin-polarised): 3.0 min on 16 vCPUs (AMD EPYC)."]}}